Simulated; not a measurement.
{"formula": "Ba5InSi2", "space_group": "I4/mcm", "property": "relaxed structure and formation energy", "method": {"name": "r²SCAN", "program": "dft", "known_error": "On alloys and other crystals with few anions or none in our tests, it missed measured formation enthalpies by 0.05 eV per atom and volumes by 1.5% on average. Its competing phases and elements may have used any of our builds. Put on one zero, their energies agreed within 0.13 meV per atom in nine of ten, but about one magnetic run in fifty ended in another state."}, "notes": ["A learned potential took the relaxation's first steps, and DFT finished it. No distortion of lower symmetry was looked for, except any that an order of spins or orbitals brings, so the crystal may be unstable against one.", "The hull is built from a list of measured and predicted phases of these elements, in the same method. Most of those were relaxed by a learned potential and then loosely by DFT, which in a few left the potential's cell as it was.", "The states at the Fermi level are averaged over about 0.1 eV.", "A label such as Ba1 counts that element's sites, in the structure's order.", "The formation energy is relative to bcc Ba, tetragonal In and diamond Si.", "Our list of phases has no other structure of this formula, so none was compared."], "caution": "Some of these results are doubtful; see the notes after them.", "values": {"formation_energy_eV_per_atom": -0.477, "energy_above_hull_meV_per_atom": 4, "cohesive_energy_eV_per_atom": 3.22, "band_gap_eV": 0.0, "states_at_fermi_level_per_eV_per_atom": 0.48, "unenhanced_sommerfeld_coefficient_mJ_per_K2_per_mol_of_atoms": 1.12, "density_g_per_cm3": 4.37, "volume_Å3_per_atom": 40.77, "magnetic_order": "ferromagnetic", "kind_of_order_is_decided_in_this_method": true, "net_moment_μB_per_formula_unit": 0.75, "dimensions_of_bonding": 3, "is_polar": false, "nearest_neighbours_Å": {"Si–Si": 2.46, "Ba–Si": 3.43, "Ba–In": 3.77}, "neighbours": {"Ba1": "4 Si at 3.56 Å, 8 Ba at 3.96 Å and 2 In at 4.36 Å", "Ba2": "3 Si (2 at 3.43 and 1 at 3.59 Å), 2 In at 3.77 Å and 8 Ba at 3.96 to 4.50 Å", "In": "10 Ba (8 at 3.77 and 2 at 4.36 Å)", "Si": "1 Si at 2.46 Å and 8 Ba (4 at 3.43, 2 at 3.56 and 2 at 3.59 Å)"}, "lowest_mixture_of_other_formulas": [{"formula": "Ba2Si", "space_group": "Pnma", "share_of_atoms": 0.75, "formation_energy_eV_per_atom": -0.448, "structure_is_from": "the Materials Project"}, {"formula": "BaIn", "space_group": "Cmcm", "share_of_atoms": 0.25, "formation_energy_eV_per_atom": -0.579, "structure_is_from": "the Materials Project"}], "energy_above_that_mixture_meV_per_atom": 4}, "structure": {"cell": {"a": 8.652, "c": 17.428}, "sites": [["Ba", "4c", 0, 0, 0], ["Ba", "16l", 0.1774, 0.6774, 0.1348], ["In", "4a", 0, 0, 0.25], ["Si", "8h", 0.3994, 0.8994, 0]], "relaxed_in": "r²SCAN", "before_relaxation": {"source": "a calculated one from the Alexandria database", "space_group": "I4/mcm", "cell": {"a": 8.632, "c": 17.508}, "sites": [["Ba", "4c", 0, 0, 0], ["Ba", "16l", 0.1778, 0.6778, 0.1363], ["In", "4a", 0, 0, 0.25], ["Si", "8h", 0.3997, 0.8997, 0]]}}, "notes_on_the_results": {"notes": ["The relaxed crystal is itself among the listed phases, one from Alexandria.", "DFT often gives a metal weak moments that the real one lacks, so this one's may not be real."]}, "run_times": {"relaxation_and_ground_state": ["The learned potential PET-MAD, first guess at the structure, which DFT may not use (16 atoms): 14 s on 4 vCPUs (AMD EPYC).", "r²SCAN single point, 2 runs (16 atoms): 14 s (75 k-points, light settings) and 28 s (16 k-points, spin-polarised) on 4 vCPUs (AMD EPYC).", "r²SCAN single point, 9 runs (spin-polarised, light settings): from 10 s (16 atoms, 4×4×4 k-mesh) to 62 s (64 atoms, 16 k-points) on 16 vCPUs (AMD EPYC), summing to 4.0 min.", "r²SCAN relaxation, 4 runs (spin-polarised): from 21 s (16 atoms, 128 k-points, 2 steps) to 42 s (32 atoms, 64 k-points, 2 steps) on 16 vCPUs (AMD EPYC), summing to 1.9 min.", "r²SCAN single point (16 atoms, 75 k-points, spin-polarised, light settings): 55 s on 16 vCPUs (AMD EPYC).", "r²SCAN single point with band energies (16 atoms, 128 k-points, bands at 61 k-points, spin-polarised): 42 s on 16 vCPUs (AMD EPYC).", "Together these used 2.0 vCPU-hours."]}}